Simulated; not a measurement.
{"formula": "In5Np2Cl12", "space_group": "C2/m", "property": "Bader charges", "method": {"name": "r²SCAN+U (U = 1 eV on Np), with Bader's analysis of the density", "program": "our DFT code", "known_error": "In our tests on over 100 crystals, our DFT code's and VASP's mean charges of an element differed by 0.01 e in the median, and by about 0.3 e at most, in perchlorates, where our DFT code's match a calculation with all the electrons."}, "notes": ["Sites are numbered by element in the order of the structure's list, and are given only where an element's atoms differ by 0.05 e or more.", "A Bader charge is not an oxidation state: in a salt it's usually smaller, and in an alloy it also counts how the atoms share the space.", "Our own script averages the atoms' charges, and gives any maximum of the density on a bond between two like atoms of a non-metal or metalloid to those atoms.", "The values leave out spin–orbit coupling.", "The remaining notes are on the crystal's structure and ground state.", "The ground state's moments on neptunium are the spins alone, without the orbital moments that spin–orbit coupling brings. The real moments on neptunium, and their order, may be quite different, or they may vanish.", "r²SCAN+U can choose the wrong magnetic order, or give one to a crystal that really has none."], "caution": "The crystal's structure or ground state is in some doubt; see the notes after the results.", "values": {"mean_charges_e": {"In": 0.89, "Np": 2.12, "Cl": -0.72}, "charges_of_unlike_sites_e": {"In1": 1.27, "In2": 0.79, "In3": 0.79}, "mean_basin_volumes_Å3": {"In": 28.7, "Np": 20.4, "Cl": 30.4}}, "structure": {"cell": {"a": 16.235, "b": 9.799, "c": 7.272, "beta": 106.61}, "sites": [["In", "2a", 0, 0, 0], ["In", "4i", 0.2427, 0, 0.502], ["In", "4i", 0.3412, 0, -0.0086], ["Np", "4h", 0, 0.2542, 0.5], ["Cl", "4i", 0.0783, 0, 0.7012], ["Cl", "4i", 0.4856, 0, 0.7163], ["Cl", "8j", 0.0978, 0.1893, 0.2411], ["Cl", "8j", 0.1698, 0.3081, 0.7193]], "relaxed_in": "r²SCAN+U (U = 1 eV on Np)", "starting_structure": "a calculated one from the Alexandria database"}, "ground_state": {"method": "r²SCAN+U", "program": "our DFT code", "energy_above_hull_meV_per_atom": 54, "magnetic_order": "ferromagnetic", "kind_of_order_is_decided_in_this_method": false}, "notes_on_the_results": {"notes": ["The remaining notes are on the crystal's structure and ground state.", "The crystal's relaxation moved far from the starting structure.", "The magnetic order is undecided, since the lowest states are too close to rank with confidence.", "The gap depends on the order: in r²SCAN+U and on the same k-points, another state, with opposed spins and no net moment, has a gap that is 0.13 eV wider."]}, "run_times": {"this_property": ["Our DFT code, r²SCAN+U single point with Bader charges (19 atoms, 80 k-points, spin-polarised): 65 s on 16 vCPUs (Intel Xeon)."]}}